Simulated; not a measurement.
{"formula": "Zn2NiTeO6", "space_group": "C2/c", "property": "orbital make-up of the electronic states", "method": {"name": "r²SCAN+U (U = 2.4 eV on Ni), with Löwdin's projections of the states", "program": "our DFT code", "known_error": "In our tests on eleven compounds of Cr to Ni, VASP's U, which acts on other orbitals than our DFT code's, gave the d states 1 to 9 points more of the valence edge, in one made the lowest empty state another band's, and moved the d states' centre up by up to 0.4 eV and the anion's p down by up to 0.6 in the five where those were compared, while another choice of orbitals often changes a share by 10 to 60% of itself."}, "notes": ["Our DFT code projects the states on free atoms' orbitals, made orthogonal by Löwdin's method, and our own script averages over energy, so counts and shares are approximate.", "A shell's centre is the mean energy of the middle 80% of its filled states, over all its element's atoms, and its marks are the means around their 10% and 90% points. Its count includes its share of the bonds, so a formally empty shell has one too.", "What a shell has below the lowest energy that is counted, as in the 2s bands of N, O and F, is left out, so its count can be short.", "In our tests against measurement (in arXiv:1505.05245 and arXiv:2007.11150), r²SCAN put the d states of Zn and Cd 1.6 to 3.2 eV too high.", "Energies are from the valence-band top, and states are counted down to −12 eV, or −17 for Zn 3d and Te 5s. A shell may have gaps between its marks, so its centre is a mean and needn't be a level. Weight in a distant band can pull a mark far out, and the centre too.", "The U lowers the filled states of the shell that it acts on and raises the empty ones, so these figures depend on its size.", "The shares of the highest filled and the lowest empty state are means over any states that are degenerate with them. Those within 0.3 eV can differ, since a flatter band nearby can outweigh that state.", "These states are calculated without spin–orbit coupling, which would split Te 5p.", "The remaining notes are on the crystal's structure and ground state.", "In our tests on oxides of divalent Mn or Ni, the gap in r²SCAN with a U was mostly too narrow, by up to 1.8 eV.", "r²SCAN+U can choose the wrong magnetic order, or give one to a crystal that really has none."], "caution": "Some of these results are doubtful; see the notes after them.", "structure": {"cell": {"a": 10.149, "b": 8.578, "c": 5.352, "beta": 111.36}, "sites": [["Zn", "8f", 0.2048, 0.091, 0.3667], ["Ni", "4e", 0, 0.4126, 0.25], ["Te", "4e", 0, 0.7572, 0.25], ["O", "8f", 0.1066, 0.4073, 0.9898], ["O", "8f", 0.1155, 0.087, 0.9783], ["O", "8f", 0.1243, 0.2591, 0.5375]], "relaxed_in": "r²SCAN+U (U = 2.4 eV on Ni)", "starting_structure": "a calculated one from the Alexandria database"}, "values": {"filled_shells": {"Zn 3d": {"electrons_per_atom": 9.9, "centre_eV": -5.03, "lower_mark_eV": -6.2, "upper_mark_eV": -3.0}, "Ni 3d": {"electrons_per_atom": 8.2, "centre_eV": -2.56, "lower_mark_eV": -5.2, "upper_mark_eV": -0.8}, "Te 5s": {"electrons_per_atom": 0.7, "centre_eV": -10.39, "lower_mark_eV": -10.7, "upper_mark_eV": -6.8}, "Te 5p": {"electrons_per_atom": 1.2, "centre_eV": -6.24, "lower_mark_eV": -7.3, "upper_mark_eV": -3.1}, "O 2p": {"electrons_per_atom": 5.2, "centre_eV": -3.38, "lower_mark_eV": -6.8, "upper_mark_eV": -0.9}}, "shares_within_0.3_eV_of_the_valence_band_top_percent": {"O 2p": 73, "Ni 3d": 24, "Zn 3d": 1, "the rest": 2}, "shares_within_0.3_eV_of_the_conduction_band_bottom_percent": {"O 2p": 20, "Te 5s": 17, "Ni 3d": 2, "Zn 3d": 1, "the rest": 60}, "shares_of_the_highest_filled_state_percent": {"O 2p": 73, "Ni 3d": 23, "Zn 3d": 3, "the rest": 1}, "shares_of_the_lowest_empty_state_percent": {"Te 5s": 18, "O 2p": 15, "Ni 3d": 2, "Zn 3d": 1, "the rest": 65}, "other_spins_edge_below_the_valence_band_top_eV": 0.5, "other_spins_edge_above_the_conduction_band_bottom_eV": 0.08, "top_and_bottom_have_opposite_spins": false}, "ground_state": {"method": "r²SCAN+U", "program": "our DFT code", "energy_above_hull_meV_per_atom": 46, "magnetic_order": "ferromagnetic", "kind_of_order_is_decided_in_this_method": false}, "notes_on_the_results": {"notes": ["The rest of the states lies in shells that aren't named, such as most elements' outer s, or in no orbital, as between the atoms. At the conduction-band bottom it is so large that the named shells are a poor description. Most metals' empty p shells aren't projected on, so their neighbours' counts and shares take in part of that weight.", "The remaining notes are on the crystal's structure and ground state.", "The magnetic order is undecided, since the lowest states are too close to rank with confidence.", "The gap depends on the order: in r²SCAN+U and on the same k-points, another state, with opposed spins and no net moment, has a gap that is 0.07 eV wider."]}, "run_times": {"this_property": ["Our DFT code, r²SCAN+U single point with density of states (20 atoms, 80 k-points, 891-point k-mesh for the density of states, spin-polarised): 1.7 min on 16 vCPUs (AMD EPYC)."]}}